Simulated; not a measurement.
{"formula": "TlAsTe2", "space_group": "R3m", "property": "effective masses", "method": {"name": "r²SCAN+rVV10 without spin–orbit coupling or phonons, as the bare bands' conductivity masses, averaged over each edge's carriers at 300 K", "program": "The DFT code and BoltzTraP2 26.3.1", "known_error": "In our tests on two lead chalcogenides, of whose gaps spin–orbit coupling takes much, masses without it were about four times the measured ones or more."}, "notes": ["A carrier's mass is the harmonic mean over directions.", "The distance to the next band is the least at one k-point, among the states within 0.1 eV of the edge.", "Coordinates of k are in the reciprocal axes of the conventional cell.", "The remaining notes are on the crystal's structure and ground state.", "With spin–orbit coupling a gap in r²SCAN+rVV10 is usually too narrow, so it needn't be nearer the real one than the gap without."], "caution": "Some of these results are doubtful; see the notes after them.", "structure": {"cell": {"a": 4.17, "c": 24.237}, "sites": [["Tl", "3a", 0, 0, 0], ["As", "3a", 0, 0, 0.1698], ["Te", "3a", 0, 0, 0.5715], ["Te", "3a", 0, 0, 0.7708]], "relaxed_in": "r²SCAN+rVV10", "starting_structure": "a calculated one from the Alexandria database"}, "values": {"electron_mass_mₑ": 0.18, "electron_masses_by_direction_mₑ": {"in the ab plane": 0.24, "along c": 0.13}, "electron_density_of_states_mass_mₑ": 0.69, "effective_density_of_conduction_states_at_300_K_per_cm3": 1.4e+19, "conduction_bottom_at": "near k = (0.21, 0.4, 1)", "distance_to_the_next_conduction_band_eV": 2.5, "hole_mass_mₑ": 0.47, "hole_masses_by_direction_mₑ": {"in the ab plane": 0.52, "along c": 0.4}, "hole_density_of_states_mass_mₑ": 0.69, "effective_density_of_valence_states_at_300_K_per_cm3": 1.4e+19, "valence_top_at": "Γ", "distance_to_the_next_valence_band_eV": 0.23}, "ground_state": {"method": "r²SCAN+rVV10", "program": "dft", "energy_above_hull_meV_per_atom": 23, "magnetic_order": "none"}, "notes_on_the_results": {"notes": ["Spin–orbit coupling, which is left out, takes much of HSE06's gap, so the real masses may be far from these, and even several times lighter.", "Spin–orbit coupling may invert these bands, which would make these masses false.", "The remaining notes are on the crystal's structure and ground state.", "Another structure of this formula, one built by analogy with a form of TlSbTe₂, in space group R-3m, lies 6 meV per atom below the crystal.", "In r²SCAN+rVV10, a gap as narrow as this crystal's is often half the real one, or less."]}, "run_times": {"this_property": ["r²SCAN+rVV10 single point with band energies, 4 runs (4 atoms, 242 k-points): from 12 s (bands at 50 k-points) to 43 s (bands at 257 k-points) on 4 vCPUs, summing to 1.8 min.", "r²SCAN+rVV10 single point with band energies, 2 runs (4 atoms, 242 k-points, bands at 320 k-points): 7 to 13 s each on 16 vCPUs.", "BoltzTraP2, band interpolation and Boltzmann transport (4 atoms, 3 bands, 811 irreducible k-points): 27 s on 4 vCPUs (Intel Xeon).", "Together these used 14 vCPU-minutes."]}}